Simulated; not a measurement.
{"material": "amorphous SiO₂/largely crystalline HfO₂ with an oxide layer of 50% Be and 50% Ce", "family": "dipole layers between amorphous silica and largely crystalline hafnia", "design": {"dopant": "Be", "codopant": "Ce", "share": 50}, "added_cations_1e14_per_cm2": {"Be": 3.63, "Ce": 3.63}, "method": "Learned potentials made this structure. NEP89 quenched the two films, and PET-MAD relaxed them, and then, with every mass set to 25 u, melted the middle of the stack at 5000 K, held it at 3200 K for 4.5 ps, cooled it to 1400 K in 9 ps and then to 100 K, and relaxed it. r²SCAN at 500 eV (PAW, Γ point, dipole correction) then relaxed it for up to 12 steps, towards 0.12 eV/Å. Atoms tagged 0 stayed where the potentials put them, and those tagged 2 moved as one body. The undoped stacks' and crystalline oxides' values were calculated beforehand in the DFT code, with the same PAW files. A threshold shift is the vacuum step of a blank, which is the same stack with a layer of HfO₂, less this stack's.", "check_against_measurements": "This method missed its check: for six elements, differences between mean shifts were 0.32 V off, where 0.25 was allowed and predicting no change gives 0.44. That supports a large change's direction, and not its size. The other quantities are unchecked. No measured shift was compared for Be. No measured shift was compared for Ce.", "limits": "There is no silicon channel, gate metal or fixed charge, and the layer was put at the interface by hand. The potentials have no explicit long-range electrostatics. PET-MAD's energies favour large dipoles more than r²SCAN's do, so it probably exaggerates differences between layers. The slab's free faces can set its gap. The melt's height is fixed by an assumed volume for each oxide, which the added thickness mostly repeats.", "note": "This is one small glass. Its step scatters from glass to glass by 0.6 to 1.2 V, depending on the layer, so only the mean of many is a prediction. A state's shares are as the DFT code divides it among the atoms, and another division would give other shares.", "zero_of_the_shifts": "The blank only adds HfO₂ to HfO₂, which should shift nothing, yet its vacuum step lies 0.26 ± 0.05 V from that of the stack with no layer, for an unknown cause. So the zero of these shifts is unsure by about that much, and those from the blank were mostly more negative than the measured ones.", "threshold_shift_of_all_cells_V": {"mean": -0.338, "standard_error": 0.061, "cells": 125, "mean_from_the_stack_with_no_layer": -0.088}, "r2SCAN": {"vacuum_step_hafnia_less_silica_eV": -0.793, "slab_gap_eV": 0.964, "highest_filled_state_shares": {"O": 0.94, "Si": 0.01, "Hf": 0.05, "Ce": 0.0, "Be": 0.0}, "lowest_empty_state_shares": {"O": 0.04, "Si": 0.0, "Hf": 0.0, "Ce": 0.95, "Be": 0.0}, "threshold_shift_V": -1.21, "largest_force_left_eV_per_angstrom": 0.052, "dopants": {"Be": {"effective_coordination_number": 3.37, "oxygen_bond_angstrom": 1.614, "share_of_its_oxygens_on_Si": 0.62, "share_of_its_oxygens_on_Hf": 0.54}, "Ce": {"effective_coordination_number": 3.88, "oxygen_bond_angstrom": 2.161, "share_of_its_oxygens_on_Si": 0.47, "share_of_its_oxygens_on_Hf": 0.59}}, "Si_O_Si_bridges": 35, "oxygens_on_one_Si": 26, "O_O_bonds": 0}, "structure_from_the_learned_potentials": {"cell_angstrom": [10.5, 10.5, 29.0], "elements": "O O Si O Si Si Si O O O O Si O O O O O O O Si O Si O Si O Si Si O O Si O Si O O O O O Si O O Si O Si Si O O Si O O O O Si Si O O O Si O Si O O O O O O O O Si O Si Si O Hf O O Hf O Hf O O Hf O Hf O O O O O Hf Hf O O Hf O O O O Hf O O Hf O O O O O O O Hf Hf O O O O Hf O Hf O Hf Hf O O Hf Hf Hf O O Hf O O Hf O Hf O O O O Hf O Hf O O O O Ce O Be O Be O O O O O Be O Ce O Ce O Ce Be O O", "tags": "01110001101101101001010101101101101111000100010111111011000110001001110122111111122221211221121121211211112212212122222112221121222221112211212111111111111111111111", "positions_angstrom": [[1.367, 3.552, 9.079], [1.528, 4.294, 11.677], [6.688, 5.169, 9.604], [6.179, 1.059, 10.697], [2.68, 0.043, 7.284], [1.785, 3.06, 7.583], [7.221, 2.867, 5.968], [2.854, 5.08, 16.979], [8.538, 10.463, 11.214], [1.906, 1.447, 7.516], [6.399, 8.987, 11.398], [4.477, 6.988, 14.84], [5.672, 4.278, 8.671], [0.733, 7.655, 11.348], [8.886, 6.3, 11.896], [3.459, 10.0, 8.63], [2.117, 4.52, 14.287], [0.466, 3.497, 6.658], [2.461, 7.602, 8.61], [10.143, 1.65, 16.336], [6.526, 1.433, 5.566], [10.143, 7.271, 12.461], [8.234, 2.994, 7.32], [7.062, 10.225, 10.559], [9.153, 5.465, 6.59], [8.691, 4.62, 11.674], [8.916, 10.224, 12.76], [6.089, 9.77, 6.801], [1.484, 10.222, 11.751], [1.854, 10.289, 15.8], [8.081, 5.749, 8.908], [1.49, 8.968, 10.754], [9.396, 8.658, 12.973], [5.876, 3.805, 6.181], [1.77, 9.119, 16.998], [6.619, 2.73, 14.312], [7.703, 4.802, 15.557], [2.386, 3.673, 12.915], [10.291, 7.312, 7.903], [7.688, 7.738, 7.378], [4.943, 3.433, 7.491], [4.619, 0.404, 13.223], [8.811, 6.591, 7.711], [9.366, 3.856, 6.438], [3.839, 0.305, 6.136], [3.142, 8.603, 10.692], [5.399, 0.698, 6.533], [3.891, 3.53, 12.333], [0.54, 1.946, 10.927], [2.395, 9.778, 14.41], [4.892, 6.279, 13.431], [0.704, 3.499, 10.532], [0.902, 1.134, 12.274], [5.242, 8.067, 8.59], [5.9, 6.35, 10.372], [10.077, 0.774, 13.133], [3.756, 8.474, 9.162], [8.5, 3.417, 5.048], [6.584, 8.789, 7.968], [2.699, 1.04, 16.414], [1.867, 2.101, 13.149], [1.533, 9.385, 6.987], [3.312, 3.668, 7.281], [7.314, 9.8, 9.017], [4.803, 9.337, 20.266], [0.505, 9.265, 9.38], [5.182, 1.82, 7.723], [4.755, 8.411, 18.955], [7.231, 4.342, 10.95], [5.648, 2.374, 15.567], [1.046, 8.33, 8.166], [9.754, 4.187, 10.551], [8.408, 9.555, 22.417], [4.91, 0.49, 23.945], [4.82, 8.622, 14.496], [1.008, 10.408, 18.721], [5.423, 6.399, 16.047], [2.501, 3.233, 16.122], [8.214, 10.057, 20.276], [6.548, 0.196, 18.456], [10.108, 3.056, 19.654], [10.155, 5.423, 22.136], [1.403, 4.304, 22.421], [3.158, 0.167, 22.133], [3.156, 5.414, 22.127], [4.576, 9.309, 17.59], [10.158, 0.172, 22.125], [6.246, 7.686, 18.905], [2.174, 7.008, 17.28], [6.658, 6.89, 23.518], [1.406, 0.489, 23.946], [8.508, 7.34, 19.799], [4.616, 0.794, 17.888], [1.403, 2.931, 23.896], [0.639, 2.787, 15.804], [4.96, 1.789, 19.776], [4.902, 2.932, 23.9], [6.594, 9.578, 15.121], [3.155, 2.888, 21.939], [10.354, 1.446, 17.958], [6.88, 1.218, 20.125], [8.405, 5.742, 23.952], [9.941, 8.922, 18.338], [1.456, 3.899, 20.237], [1.19, 9.217, 20.283], [0.956, 1.45, 20.091], [10.156, 8.146, 21.939], [6.656, 8.144, 21.935], [7.838, 8.997, 18.567], [10.157, 6.893, 23.524], [4.907, 5.741, 23.941], [1.089, 6.554, 18.846], [10.158, 2.896, 21.938], [8.125, 2.411, 19.215], [3.158, 6.887, 23.514], [3.157, 8.14, 21.931], [10.158, 1.639, 23.519], [6.658, 0.171, 22.128], [6.658, 1.637, 23.523], [2.794, 2.292, 19.964], [5.977, 2.936, 17.061], [8.408, 0.489, 23.945], [1.407, 9.554, 22.417], [3.157, 1.637, 23.524], [10.459, 7.657, 19.9], [5.133, 4.93, 20.218], [8.406, 8.184, 23.891], [7.06, 5.966, 20.052], [4.906, 8.182, 23.889], [8.409, 2.931, 23.893], [4.906, 4.299, 22.421], [6.658, 5.419, 22.129], [8.407, 4.306, 22.423], [2.912, 0.464, 18.947], [3.775, 7.12, 18.638], [9.826, 4.102, 18.023], [1.409, 8.183, 23.89], [4.908, 9.553, 22.417], [3.356, 2.903, 18.068], [8.062, 3.721, 17.293], [1.409, 5.742, 23.947], [8.229, 6.948, 16.891], [6.652, 2.892, 21.942], [6.887, 5.096, 18.27], [9.544, 7.838, 15.762], [8.647, 3.938, 13.095], [7.073, 6.334, 15.799], [2.894, 6.949, 15.157], [7.821, 3.787, 14.373], [5.562, 0.753, 15.872], [0.632, 6.44, 16.104], [7.922, 9.484, 16.542], [8.5, 4.618, 20.414], [0.319, 6.655, 13.748], [3.827, 9.795, 13.934], [7.632, 10.441, 13.711], [5.396, 2.06, 12.41], [4.198, 2.912, 15.112], [6.443, 7.109, 12.298], [7.32, 7.598, 14.588], [4.706, 4.903, 18.126], [1.503, 6.075, 14.672], [0.221, 0.191, 15.753], [8.633, 2.137, 16.084]]}, "structure_after_r2SCAN": {"cell_angstrom": [10.5, 10.5, 29.0], "elements": "O O Si O Si Si Si O O O O Si O O O O O O O Si O Si O Si O Si Si O O Si O Si O O O O O Si O O Si O Si Si O O Si O O O O Si Si O O O Si O Si O O O O O O O O Si O Si Si O Hf O O Hf O Hf O O Hf O Hf O O O O O Hf Hf O O Hf O O O O Hf O O Hf O O O O O O O Hf Hf O O O O Hf O Hf O Hf Hf O O Hf Hf Hf O O Hf O O Hf O Hf O O O O Hf O Hf O O O O Ce O Be O Be O O O O O Be O Ce O Ce O Ce Be O O", "tags": "01110001101101101001010101101101101111000100010111111011000110001001110122111111122221211221121121211211112212212122222112221121222221112211212111111111111111111111", "positions_angstrom": [[1.367, 3.552, 9.079], [1.614, 4.142, 11.698], [6.69, 5.166, 9.604], [6.426, 0.927, 10.914], [2.68, 0.043, 7.284], [1.785, 3.06, 7.583], [7.221, 2.867, 5.968], [2.988, 4.636, 16.986], [8.693, 10.067, 11.263], [1.906, 1.447, 7.516], [6.459, 8.788, 11.372], [4.616, 6.593, 14.884], [5.672, 4.278, 8.671], [0.759, 7.555, 11.309], [8.975, 6.222, 11.966], [3.459, 10.0, 8.63], [2.202, 4.21, 14.33], [0.466, 3.497, 6.658], [2.461, 7.602, 8.61], [10.264, 1.195, 16.37], [6.526, 1.433, 5.566], [10.286, 7.12, 12.514], [8.234, 2.994, 7.32], [7.189, 10.041, 10.622], [9.153, 5.465, 6.59], [8.73, 4.561, 11.698], [9.025, 9.987, 12.843], [6.089, 9.77, 6.801], [1.444, 10.117, 11.771], [1.955, 9.829, 15.81], [8.081, 5.749, 8.908], [1.48, 8.899, 10.744], [9.639, 8.493, 13.173], [5.876, 3.805, 6.181], [1.858, 8.66, 17.006], [6.741, 2.392, 14.35], [7.839, 4.439, 15.638], [2.462, 3.469, 12.914], [10.291, 7.312, 7.903], [7.688, 7.738, 7.378], [4.943, 3.433, 7.491], [4.627, -0.036, 13.229], [8.811, 6.591, 7.711], [9.366, 3.856, 6.438], [3.839, 0.305, 6.136], [3.146, 8.592, 10.686], [5.399, 0.698, 6.533], [3.971, 3.319, 12.352], [0.52, 1.868, 10.926], [2.466, 9.288, 14.418], [5.038, 5.903, 13.462], [0.734, 3.423, 10.546], [0.87, 1.031, 12.266], [5.242, 8.067, 8.59], [5.845, 6.304, 10.368], [10.064, 0.683, 13.161], [3.756, 8.474, 9.162], [8.5, 3.417, 5.048], [6.584, 8.789, 7.968], [2.837, 0.574, 16.381], [1.939, 1.901, 13.112], [1.533, 9.385, 6.987], [3.312, 3.668, 7.281], [7.314, 9.8, 9.017], [4.908, 8.844, 20.284], [0.505, 9.265, 9.38], [5.182, 1.82, 7.723], [4.871, 7.924, 18.973], [7.276, 4.398, 10.953], [5.773, 1.978, 15.59], [1.046, 8.33, 8.166], [9.804, 4.148, 10.583], [8.522, 8.986, 22.445], [5.024, -0.078, 23.972], [4.951, 8.221, 14.513], [1.112, 9.903, 18.773], [5.572, 6.02, 16.077], [2.624, 2.782, 16.134], [8.314, 9.513, 20.286], [6.654, -0.317, 18.462], [10.22, 2.532, 19.69], [10.269, 4.854, 22.163], [1.517, 3.735, 22.449], [3.272, -0.402, 22.16], [3.27, 4.845, 22.154], [4.701, 8.815, 17.594], [10.272, -0.397, 22.152], [6.342, 7.177, 18.934], [2.296, 6.546, 17.313], [6.772, 6.321, 23.545], [1.52, -0.08, 23.973], [8.619, 6.822, 19.81], [4.727, 0.305, 17.897], [1.517, 2.362, 23.923], [0.768, 2.33, 15.83], [5.071, 1.296, 19.759], [5.016, 2.364, 23.927], [6.734, 9.188, 15.167], [3.269, 2.32, 21.967], [10.501, 0.967, 17.981], [6.984, 0.669, 20.15], [8.519, 5.174, 23.979], [10.059, 8.42, 18.352], [1.575, 3.372, 20.257], [1.308, 8.686, 20.305], [1.077, 0.925, 20.137], [10.27, 7.577, 21.966], [6.77, 7.575, 21.962], [7.945, 8.469, 18.556], [10.271, 6.324, 23.551], [5.021, 5.172, 23.968], [1.188, 6.056, 18.84], [10.272, 2.327, 21.965], [8.241, 1.872, 19.261], [3.272, 6.319, 23.542], [3.271, 7.571, 21.958], [10.272, 1.07, 23.547], [6.772, -0.398, 22.155], [6.772, 1.068, 23.55], [2.914, 1.783, 19.975], [6.08, 2.529, 17.08], [8.522, -0.08, 23.973], [1.521, 8.985, 22.444], [3.271, 1.068, 23.551], [10.564, 7.139, 19.916], [5.23, 4.403, 20.235], [8.52, 7.616, 23.918], [7.185, 5.463, 20.118], [5.02, 7.613, 23.916], [8.523, 2.362, 23.921], [5.02, 3.73, 22.448], [6.772, 4.85, 22.157], [8.521, 3.737, 22.45], [3.017, -0.024, 18.929], [3.871, 6.645, 18.667], [9.933, 3.623, 18.08], [1.523, 7.614, 23.917], [5.022, 8.984, 22.444], [3.45, 2.442, 18.067], [8.187, 3.262, 17.338], [1.523, 5.173, 23.974], [8.304, 6.637, 16.962], [6.766, 2.323, 21.97], [7.011, 4.631, 18.32], [9.695, 7.485, 15.804], [8.626, 3.824, 13.084], [7.212, 5.948, 15.882], [3.039, 6.557, 15.205], [7.861, 3.537, 14.373], [5.685, 0.354, 15.869], [0.736, 6.058, 16.09], [8.087, 9.112, 16.55], [8.607, 4.094, 20.444], [0.518, 6.394, 13.708], [3.901, 9.342, 13.975], [7.696, 10.107, 13.744], [5.315, 1.709, 12.558], [4.319, 2.476, 15.077], [6.472, 6.911, 12.32], [7.469, 7.256, 14.592], [4.829, 4.438, 18.172], [1.625, 5.74, 14.685], [0.325, -0.258, 15.742], [8.753, 1.682, 16.147]]}, "run_times": ["melt and quench of 2 cells with the learned potential PET-MAD, 64 runs (164 atoms): 2,115 to 5,025 s each on 4 vCPUs (AMD EPYC, Intel Xeon).", "r²SCAN relaxation, 128 runs (164 atoms): 393 to 2,494 s each on 16 vCPUs (AMD EPYC, Intel Xeon).", "HSE06 single point, 4 runs (164 atoms): 397 to 763 s each on 16 vCPUs (AMD EPYC)."]}